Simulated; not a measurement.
{"formula": "YVO4", "space_group": "I4_1/amd", "property": "the electronic and static permittivities, Born charges and optical vibrations at Γ", "method": {"name": "the dielectric response, starting from the crystal as relaxed in r²SCAN+D3", "program": "our DFT code", "run_in": "r²SCAN+D3", "as_run": ["Our DFT code calculated the response to a field and the vibrations at Γ by perturbation theory in r²SCAN+D3, for the relaxed crystal."], "by_quantity": ["birefringence: r²SCAN+D3, of the electrons alone, at long wavelengths; in size", "refractive index: r²SCAN+D3, of the electrons alone, at long wavelengths"], "in_general": "Perturbation theory gives the electronic permittivity and, except in most magnets, the Born charges. Where it can't take the ground state's functional, another stands in. Harmonic vibrations give the ions' part. Against measurements, r²SCAN's electronic permittivity was typically 5% off (HSE06's 2%), at worst 31% high or 66% low, and the top frequency 3%. Across 120 crystals, r²SCAN's static permittivity was typically 4% off below 20, and 21% above. Our DFT code gives the electrons' response and force constants. A repeat uses VASP. Our own scripts take slopes where runs give only forces or Berry phases, impose symmetry and sum rules, find the modes, and apply Gonze and Lee's formulas."}, "notes": ["Our DFT code calculated the response to a field and the vibrations at Γ by perturbation theory in r²SCAN+D3, for the relaxed crystal."], "values": {"electronic_permittivity": 3.97, "static_permittivity": 11.0, "refractive_index": 1.993, "birefringence": 0.187, "lowest_optical_vibration_at_Γ_in_cm⁻¹": 85, "highest_vibration_at_Γ_without_the_longitudinal_shift_in_cm⁻¹": 921, "highest_vibration_at_Γ_with_the_longitudinal_shift_in_cm⁻¹": 974}, "structure": {"origin_choice": 2, "cell": {"a": 7.107, "c": 6.273}, "sites": [["Y", "4a", 0, 0.75, 0.125], ["V", "4b", 0, 0.25, 0.375], ["O", "16h", 0, 0.0656, 0.2013]], "relaxed_in": "r²SCAN+D3", "starting_structure": "a measured one from the Crystallography Open Database"}, "notes_on_the_results": {"notes": ["Electronic permittivity ε∞, with the ions held: 3.72 in the plane of a and b and 4.48 along c, with a mean of 3.97. Well below the gap and above the vibrations, the mean gives a refractive index of 1.993, and the birefringence is 0.187, with the higher index for a field along c.", "Born charges in e, as means over directions: Y +4.37, V +3.83 (principal values +3.39, +3.39 and +4.71), O −2.05 (principal values −3.88, −1.46 and −0.81).", "Static permittivity, with the ions free and the cell held: 9.14 in the plane of a and b and 14.6 along c, with a mean of 11.0. Of the 6.99 that the ions add to the mean, 2.86 comes from the vibration at 236 cm⁻¹ (kinetic energy 52% Y and 42% O), 1.73 from that at 200 cm⁻¹ (41% O, 36% Y and 22% V) and 0.94 from that at 266 cm⁻¹ (81% O and 19% Y). The polar vibrations' mean frequency, weighted by what each adds and taken over inverse squares, is 251 cm⁻¹.", "Optical vibrations at Γ, without the longitudinal shift, run from 85 to 921 cm⁻¹, and number 33. The lowest one's kinetic energy is 100% O, and the highest one's 100% O. With the field that a long polar wave brings, the highest frequency in any direction is 974 cm⁻¹, and that vibration's kinetic energy is 66% O and 33% V."]}, "run_times": {"this_calculation": ["Our DFT code, r²SCAN+D3 DFPT Γ-point phonons, permittivity and Born charges with their ground state (12 atoms, 4×4×4 k-mesh): 70 s on 16 vCPUs (AMD EPYC)."]}}